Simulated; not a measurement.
{"fragment": "chd", "formula": "C6H8", "covered_by": "Al*, 10 in the cell, or 9.3 a nm²", "abbreviations": {"chd": "1,3-cyclohexadiene, C6H8"}, "face": "RuAl(100)", "about": "Part of a network of reactions for the thermal atomic layer deposition of RuAl on itself. The slab was cut from the crystal at rev-vdW-DF2's lattice (a = 2.993 Å), and is 8.8 Å thick, with its lowest 57% of atoms held and Al outermost. In rev-vdW-DF2 it had the lowest surface energy of 8 endings of 5 low-index faces that aren't polar, each in its smallest cell, at chemical potentials midway between those of the film's equilibria with its two neighbouring solids. In rev-vdW-DF2's tests of this slab with Cl, CO and an adatom, a finer k-mesh than the energies' moved an energy of adsorption by up to 0.02 eV (0.9%), a wider cell (where the site was the same) by 0.02 eV (0.9%), and more held layers by 0.02 eV (1.2%), where the percentages are of those energies' mean size.", "method": "Plane-wave PAW DFT in our DFT code. rev-vdW-DF2 made the structures and vibrations, from starts that learned potentials proposed, and r²SCAN+rVV10, optB88-vdW and RPBE are single points on those structures. optB88-vdW is close kin to rev-vdW-DF2, so their agreement shows little. RPBE has no dispersion, so it binds large fragments too weakly, to the slab and to each other. A star marks what is adsorbed. Energies are electronic, with no zero-point energy unless they say so. PET-MAD ran with D3 dispersion. The slab is Al48Ru36, with its lowest 48 atoms held, in a cell of 1.07 nm² by 27.5 Å, with a dipole correction. Its k-mesh is 2×2 shifted for structures and 3×3 for energies, which are extrapolated from a Gaussian smearing of 0.2 eV. Each energy had a search for lower electronic states. rev-vdW-DF2's also tested for a magnet, and the other methods have spin only where it found one. In a bond or a structure the slab's atoms are marked (s) and the layer's (l), and z is from the slab's highest atom under the layer alone. Atoms count as bonded within 1.22 times the sum of their covalent radii plus 0.1 Å, and hollows of different stacking aren't told apart. Wavenumbers are with the slab held still, so by the reduced mass the stretch of a bond to one of its atoms is too low, by up to about half where that atom is much the lighter. The layer is held still too, so the stretch of a heavy atom's bond to one of its light atoms can be several times too low. The layer serves as the surface. Its atoms stay near their places in the lowest arrangement found in which all touch the slab, and none of the slab's moves by over about 1.8 Å. Each energy is taken against that layer alone. Whatever the equation names is added to the whole layer. Whether such a layer would form, or last at a process's temperature, isn't tested here.", "the_layer_alone_in_rev-vdW-DF2": {"copies_by_their_bonds": {"Al to 4 Al": 10}, "contacts_of_bonding_length_between_copies": {"Al–Al": 17}}, "known_errors": ["Against 9 binding energies of H, O and small molecules on Ru, Rh and Ir, derived from measurements, the mean absolute error was 0.33 eV (29% of the mean size) in rev-vdW-DF2, 0.49 (43%) in r²SCAN+rVV10, 0.33 (29%) in optB88-vdW and 0.29 (25%) in RPBE. In rev-vdW-DF2, all of them were too strong. RPBE's error is mostly that of NH₃ and two alkanes, which it binds too weakly or not at all. In rev-vdW-DF2, 7 differences between them of over 0.2 eV (0.61 on average) were 25% off, and 100% had the right sign. So rev-vdW-DF2 missed our pass mark (0.2 eV and 25%, with differences under 50% off and 85% right in sign). Trends between faces are barely tested. No measured case had a halogen, a precursor or a large ligand, or was on Mo or a compound.", "That check is of clean faces. Among spectators only two values were checked, water's binding among O on Ru and CO's barrier to burning among O on Rh (with 0.44 of a layer, against the measured 0.5), and the mean absolute error was 0.18 eV (20% of the mean size) in rev-vdW-DF2, 0.33 (37%) in r²SCAN+rVV10, 0.18 (21%) in optB88-vdW and 0.27 (30%) in RPBE. These are too few for a pass.", "A lower arrangement may exist. A fragment that is no step's reactant has seldom had such a start.", "Of 161 random states and tops on covered faces, a search twice as long from another seed found one lower by over 0.1 eV for 29 (18%), by 1.12 eV at most, and only a higher one for 25. It found one for 1 of the 2 that had none.", "In 14 random cases with no spin in the narrower cells, VASP's r²SCAN+rVV10 gave the saddles' heights over their two ends within 0.008 eV of this program's on average (1.0% of their mean size), and 0.04 eV at worst."], "search": "The learned potential PET-MAD relaxed 112 starts, and then 96 changes to the lowest. Another learned potential relaxed the lowest again, with more starts. DFT relaxed 5 of the proposed structures.", "reaction": "chd(g) → chd*", "its_energy_eV": {"covered": {"rev-vdW-DF2": -1.44, "r²SCAN+rVV10": -1.7, "optB88-vdW": -1.45, "RPBE": -0.42, "range": "1.28 eV, 102% of their mean size (0.26 eV without RPBE)", "signs": "agree"}, "clean": {"rev-vdW-DF2": -1.75, "r²SCAN+rVV10": -1.69, "optB88-vdW": -1.82, "RPBE": -0.72}}, "rise_from_the_clean_face_eV": {"rev-vdW-DF2": 0.31, "r²SCAN+rVV10": -0.01, "optB88-vdW": 0.37, "RPBE": 0.3, "range": "0.38 eV, 154% of their mean size (0.38 eV without RPBE)", "signs": "too near zero to tell"}, "in_rev-vdW-DF2": {"bonded": "C to 1 Al (×3)", "bonded_on_the_clean_face": "C to 1 Al (×3)", "bonds_to_the_slab_Å": {"C1–Al(l)": [2.52], "C5–Al(l)": [2.1], "C13–Al(l)": [2.08]}, "own_bonds_Å": {"C1–C3": 1.38, "C3–C5": 1.46, "C5–C7": 1.55, "C7–C10": 1.53, "C1–C13": 1.48, "C10–C13": 1.54}, "bader_charge_e": -1.32, "bader_charges_e": {"C1": -0.21, "C3": -0.12, "C5": -0.52, "C7": 0.03, "C10": 0.05, "C13": -0.53}, "work_function_eV": {"the_layer_alone": 4.19, "with_it": 3.83}, "structure_Å": "C1 0.00 0.00 4.09; H2 0.87 0.60 4.38; C3 0.09 -1.38 4.14; H4 1.05 -1.83 4.43; C5 -1.01 -2.28 3.83; H6 -0.97 -3.18 4.46; C7 -2.41 -1.62 3.78; H8 -2.77 -1.53 2.74; H9 -3.14 -2.28 4.28; C10 -2.45 -0.22 4.41; H11 -2.36 -0.32 5.51; H12 -3.43 0.24 4.20; C13 -1.31 0.67 3.91; H14 -1.31 1.65 4.42; Al(l) 0.95 -0.48 1.81; Al(l) -0.62 -3.09 1.94; Al(l) -1.46 1.24 1.92"}, "run_times": ["a search for a fragment's layers with the learned potential PET-MAD (108 atoms): 731 s on 16 vCPUs (AMD EPYC).", "anneals by molecular dynamics, and relaxations with a learned potential, and not DFT (94 atoms): 96 s on one shared H100.", "relaxations with a learned potential, and not DFT, 2 runs (94 to 108 atoms): 1 to 27 s each on one shared H100.", "rev-vdW-DF2 relaxation of a slab in our DFT code, 9 runs (94 to 108 atoms): 45 to 479 s each on 16 vCPUs (AMD EPYC, Intel Xeon).", "rev-vdW-DF2 single point on a slab in our DFT code, with a search for lower electronic states, 5 runs (94 to 108 atoms): 30 to 1,005 s each on 16 vCPUs (AMD EPYC, Intel Xeon).", "a search for a fragment's poses with the learned potential PET-MAD (108 atoms): 1,024 s on 16 vCPUs (Intel Xeon).", "r²SCAN+rVV10 single point on a slab in our DFT code, with a search for lower electronic states, 2 runs (94 to 108 atoms): 142 to 227 s each on 16 vCPUs (AMD EPYC, Intel Xeon).", "optB88-vdW single point on a slab in our DFT code, with a search for lower electronic states, 2 runs (94 to 108 atoms): 35 to 49 s each on 16 vCPUs (AMD EPYC).", "RPBE single point on a slab in our DFT code, with a search for lower electronic states, 2 runs (94 to 108 atoms): 41 to 88 s each on 16 vCPUs (AMD EPYC, Intel Xeon).", "rev-vdW-DF2 force constants of an adsorbate by finite differences in our DFT code, 3 runs (108 atoms): 459 to 722 s each on 16 vCPUs (AMD EPYC, Intel Xeon)."]}